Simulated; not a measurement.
{"formula": "HfGe2O6", "space_group": "C2/c", "property": "point defect", "of": {"defect": "Mn on Hf's site"}, "method": {"name": "r²SCAN supercell at one k-point, searched from several starting structures in PBEsol, relaxed in VASP, given its energies by single points in our DFT code, corrected for its size, and set against HSE06's band edges", "program": "VASP 6.6.1 for the supercells' structures, with our DFT code for their energies, our DFT code for the band edges and the permittivity, and pydefect 0.10.1 for the correction", "known_error": "Twenty-nine levels of Ti to Cu, nearly all in tetrahedral semiconductors, were 0.2 eV from measured ones on average, but both in gaps of over 3.5 eV were 0.8 too high; formation energies were 0.5 eV off for Schottky and Frenkel pairs, nearly all in halides, and a like calculation of neutral oxygen vacancies was 0.8 eV off. All those tests but the oxygen vacancies' had VASP's energies for the supercells, and not our DFT code's. The cells weren't relaxed again in our DFT code, which would usually change the energies only slightly. A capture's relaxation and emission peak are more sensitive to that."}, "notes": ["Charges from +3 to −3 were calculated, in a supercell of 72 atoms whose images lie 10.2 Å apart. There, at one mean-value k-point, away from Γ, VASP relaxed 39 defect structures with PBEsol, and then, with r²SCAN, the best at each charge that the defect held. A relaxation stops, often at its first step in the second functional, once it is predicted to gain under 4 meV more in the first or 8 meV in the second, and that gain is counted. One that runs out of steps may have up to 50 meV left. The size correction (after Kumagai and Oba) uses a static permittivity of 7.5 to 9.1 by axis.", "The remaining notes are on the crystal's structure and ground state.", "The gap in r²SCAN is typically 20 to 30% too narrow, by our tests."], "caution": "Some of these results are doubtful; see the notes after them.", "values": {"host_band_gap_eV": 5.96, "stable_charges": [0, -1, -2], "further_charges_may_be_stable": true, "transition_levels": [{"charges": "0/-1", "above_valence_band_eV": 3.01, "below_conduction_band_eV": 2.95}, {"charges": "-1/-2", "above_valence_band_eV": 4.37, "below_conduction_band_eV": 1.6}], "formation_energy_with_fermi_level_at_valence_band_top_eV": {"0": 1.09, "-1": 4.11, "-2": 8.47}, "formation_energy_with_fermi_level_in_mid_gap_eV": 1.09, "growth_for_these_energies": {"favours_the_defect": "most", "chemical_potentials_from_elements_at_0_K_eV": {"Mn": -2.79, "Hf": -8.28}, "in_equilibrium_with": ["the phases into which the crystal would decompose, in its place", "solid GeO₂ from the Materials Project", "solid HfGeO₄ from the Materials Project", "solid MnO₂ from the Materials Project"]}, "unpaired_electrons": {"0": 3, "-1": 4, "-2": 5}, "capture_of_a_carrier": {"charge_before": -1, "captures": "hole", "zero_phonon_line_eV": 3.01, "relaxation_energy_eV": 1.12, "mean_phonon_energy_meV": 66, "huang_rhys_factor": 16.9, "classical_barrier_to_nonradiative_capture_eV": 0.81, "emission_peak_if_radiative_eV": 1.9, "emission_width_at_300_K_eV": 0.69}}, "structure": {"cell": {"a": 10.187, "b": 9.296, "c": 5.649, "beta": 109.46}, "sites": [["Hf", "4e", 0, 0.107, 0.25], ["Ge", "8f", 0.2012, 0.417, 0.2505], ["O", "8f", 0.1147, 0.0627, 0.6298], ["O", "8f", 0.134, 0.4913, 0.953], ["O", "8f", 0.1456, 0.2405, 0.2303]], "relaxed_in": "r²SCAN", "starting_structure": "a calculated one from the Alexandria database"}, "ground_state": {"method": "r²SCAN", "program": "our DFT code", "energy_above_hull_meV_per_atom": 63, "magnetic_order": "none"}, "notes_on_the_results": {"notes": ["Aligned by the mean electrostatic potential, HSE06's valence-band top lies 0.82 eV below r²SCAN's, and its conduction-band bottom 0.38 eV above r²SCAN's, whose gap is 4.76 eV with the supercell's settings. These values leave out spin–orbit coupling, which hardly changes the ground state's gap. Unless it is said below, a deep level stays put while those edges move, so its depth changes by that edge's shift.", "The formation energies and levels are from single points in our DFT code with r²SCAN, at the same k-point, on the structures that VASP relaxed: the perfect cell's and the defect's at charges of +3, +1, 0, −1 and −2. The elements' energies are our DFT code's too, as the chemical potentials are. The structures, the spins, the orbitals that decide which states count and the relaxation that follows a capture are VASP's. So are r²SCAN's own gap and band edges above, and the energy by which the perfect crystal traps a carrier, which therefore compares only roughly with the energies here. Any other structure's energy is VASP's, plus the two codes' difference at the nearest of those charges.", "At a charge of +1, with two unpaired electrons and 82% of the atoms' spin on one Mn, it has 6 O at 1.80 to 2.06 Å, where Hf had 6 O at 1.97 to 2.20 Å. At a charge of 0, with three unpaired electrons and 92% of the atoms' spin on one Mn, it has 6 O at 1.83 to 2.06 Å, where Hf had 6 O at 1.97 to 2.20 Å. At a charge of −1, with four unpaired electrons and 95% of the atoms' spin on one Mn, it has 6 O at 1.87 to 2.18 Å, where Hf had 6 O at 1.97 to 2.20 Å. At a charge of −2, with five unpaired electrons and 95% of the atoms' spin on one Mn, it has 6 O at 2.04 to 2.29 Å, where Hf had 6 O at 1.97 to 2.20 Å.", "These energies put the crystal 63 meV per atom above its competing phases of other formulas, so it is taken as level with them, which narrows the chemical potentials' range or fixes them.", "At a charge of −1 the defect can capture a hole from the valence-band top, which frees 3.01 eV. The atoms then move, by 2.9 amu^½ Å in mass-weighted distance, and give 1.12 eV to phonons, so the emission peaks at 1.90 eV. Of that relaxation, 0.35 eV is the correction for the cell's size, mostly for the ions' polarisation beyond it. The motion and its forces are only those within the cell. By the forces that set off that motion, the phonons' mean energy is 66 meV, and so the Huang–Rhys factor is 17. That makes the band 0.64 eV wide at half its height in the cold, and 0.69 eV at 300 K. The two states' parabolas cross 0.81 eV up, which is the classical barrier to capture without light. Any error in HSE06's gap passes into these energies. Stiff modes rule the phonons' mean energy, so the Huang–Rhys factor is a lower bound. This isn't the light of a transition within Mn's own d or f shells, which wasn't calculated. The hole is taken from its band's edge, though by this method it first traps itself in this crystal, by 0.87 eV, which would lower the zero-phonon line by as much. In our tests in GaN, this method's emission peaks were 0.15 to 0.9 eV too low.", "At a charge of +3 at least one starting structure didn't settle, or rearranged the whole cell, and is left out. Where Mn has a partly filled d or f shell, its levels are less sure, since r²SCAN misplaces such a shell. At a charge of +3 a state with four unpaired electrons lay lowest in PBEsol, but had some of its charge in a band. So the one that was kept, with no unpaired electrons, may be an excited state, and that charge more stable than it seems.", "At a charge of +1, but for the move of the valence-band top to HSE06's, holes are bound hardly more deeply than in the perfect crystal, if at all, and may lie on the host. So that charge isn't counted. Whether a charge more positive than 0 is stable isn't known, since that turns on an energy that this method can't give.", "These numbers aren't settled, and are only for information. With the Fermi level at the valence-band top, the formation energy came out at 1.12 eV at a charge of +3 and 0.38 eV at +1. Counted from the valence-band top, the runs put the level (+1/0) at 0.72 eV.", "O₂ is taken as no richer than at 1000 K and 1 bar, and all else is at 0 K. With the Fermi level less than 1.86 eV below the conduction-band bottom its energy is below zero, so it would form until it had pushed the Fermi level back. No growth is in equilibrium with so unstable a crystal. Its own atoms' chemical potentials are on average 0.06 eV higher than those that are used, and one element's may be many times that, which would shift the formation energies, but not the levels.", "Only the nearest neighbours are listed, so longer bonds may be left out. HSE06 often makes so wide a gap too narrow, by a few tenths of an eV or, in the widest, by over 2 eV, so levels may lie further from one edge or both than is given, and one just inside the true gap may be missed. The edges' error also passes into the formation energies of charged states, and of those with a shallow or localised carrier."]}, "run_times": {"this_property": ["Our DFT code, r²SCAN single point, 7 runs: from 16 s (18 atoms, 36 k-points) to 52 s (72 atoms, 1 k-point, spin-polarised) on 4 vCPUs (Intel Xeon), summing to 4.2 min.", "Our DFT code, HSE06 single point (18 atoms, 24 k-points): 44 s on 16 vCPUs (AMD EPYC).", "Our DFT code, r²SCAN single point with band energies (18 atoms, 75 k-points, bands at 4 k-points): 16 s on 4 vCPUs (AMD EPYC).", "Our DFT code, r²SCAN DFPT Γ-point phonons, permittivity and Born charges with their ground state (18 atoms, 36 k-points, further k-points of its own for the field's response): 46 s on 16 vCPUs (AMD EPYC).", "pydefect, finite-size charge corrections, 42 runs: 2 to 4 s each on 4 vCPUs, summing to 1.9 min.", "Its runs, timed or not, include those on the perfect crystal, and any on an element, but not those behind its hull of competing phases."]}}